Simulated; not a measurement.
{"formula": "Rh2CoSn", "space_group": "I4/mmm", "property": "orbital make-up of the electronic states", "method": {"name": "r²SCAN, with Löwdin's projections of the states", "program": "our DFT code", "known_error": "In our tests on 61 crystals, our DFT code and VASP agreed within 0.05 eV on a centre and 1 point on a share nine times in ten, but another choice of orbitals often changes a share by 10 to 60% of itself, and typically moves a centre by 0.1 eV, or by 0.3 for an early metal's d and 0.7 for a metal's p."}, "notes": ["Our DFT code projects the states on free atoms' orbitals, made orthogonal by Löwdin's method, and our own script averages over energy, so counts and shares are approximate.", "A shell's centre is the mean energy of the middle 80% of its filled states, over all its element's atoms, and its marks are the means around their 10% and 90% points. Its count includes its share of the bonds, so a formally empty shell has one too.", "Energies are from the Fermi level, and states are counted down to −12 eV, or −17 for Sn 5s and Sn 5p. A shell may have gaps between its marks, so its centre is a mean and needn't be a level. Weight in a distant band can pull a mark far out, and the centre too.", "Densities of states are of both spins, and are converged to about 5%, except beside narrow peaks and in dips. Those at the Fermi level are averaged over about 0.1 eV, so beside a steep edge they take in its tail.", "The rest of the states lies in shells that aren't named, such as most elements' outer s, or in no orbital, as between the atoms. Most metals' empty p shells aren't projected on, so their neighbours' counts and shares take in part of that weight.", "These states are calculated without spin–orbit coupling, which would split Sn 5p.", "The remaining notes are on the crystal's structure and ground state.", "r²SCAN puts the magnetic metals Cr, Fe and Co too low in energy beside many of their compounds, so one that has been made can seem unstable, most of all where that element is among its competing phases.", "r²SCAN can give a metal moments that are too large, or that the real one lacks, and can choose the wrong order."], "structure": {"cell": {"a": 4.29, "c": 6.389}, "sites": [["Rh", "4d", 0, 0.5, 0.25], ["Co", "2a", 0, 0, 0], ["Sn", "2b", 0, 0, 0.5]], "relaxed_in": "r²SCAN", "starting_structure": "a calculated one from the Materials Project"}, "values": {"filled_shells": {"Rh 4d": {"electrons_per_atom": 8.5, "centre_eV": -2.96, "lower_mark_eV": -5.1, "upper_mark_eV": -1.3}, "Co 3d": {"electrons_per_atom": 7.6, "centre_eV": -2.54, "lower_mark_eV": -4.6, "upper_mark_eV": -0.8}, "Sn 5s": {"electrons_per_atom": 1.3, "centre_eV": -8.88, "lower_mark_eV": -10.1, "upper_mark_eV": -3.7}, "Sn 5p": {"electrons_per_atom": 2.7, "centre_eV": -4.59, "lower_mark_eV": -6.4, "upper_mark_eV": -1.6}}, "states_at_the_fermi_level_per_eV_per_atom": 0.35, "mean_states_per_eV_per_atom_in_ranges_from_the_fermi_level": {"−1.5 to 0 eV": 0.81, "−0.3 to 0 eV": 0.25, "0 to 0.3 eV": 0.49, "0 to 1.5 eV": 0.71}, "shares_at_the_fermi_level_percent": {"Rh 4d": 60, "Co 3d": 17, "Sn 5p": 14, "Sn 5s": 1, "the rest": 8}, "states_at_the_fermi_level_per_eV_per_atom_of_its_element": {"Rh 4d": 0.42, "Co 3d": 0.23, "Sn 5s": 0.016, "Sn 5p": 0.19}}, "ground_state": {"method": "r²SCAN", "program": "our DFT code", "energy_above_hull_meV_per_atom": 15, "magnetic_order": "ferromagnetic"}, "notes_on_the_results": {"notes": ["Within 1.5 eV of the Fermi level the density of states, per eV and atom and averaged over about 0.1 eV, is highest (1.57) at −0.80 eV. Within 1.5 eV of the Fermi level it is lowest (0.18) at −0.35 eV."]}, "run_times": {"this_property": ["Our DFT code, r²SCAN single point with density of states (4 atoms, 11×11×11 k-mesh, 21×21×21 k-mesh for the density of states, spin-polarised): 21 s on 16 vCPUs (AMD EPYC)."]}}